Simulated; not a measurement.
{"formula": "LaRuBN", "space_group": "P4/nmm", "property": "plasma frequency and Fermi velocity", "method": {"name": "r²SCAN", "program": "The DFT code and BoltzTraP2 26.3.1", "known_error": "In our tests on 28 metals, its plasma frequencies missed the measured ones by 13% in the median and were mostly too high, most of all in the magnets Fe and FeSn, at 1.7 and 2.6 times the measured."}, "notes": ["BoltzTraP2 interpolated the bands from 1539 irreducible k-points. The sums over the Fermi surface are at 300 K, without spin–orbit coupling. The plasma frequency is Drude's, unscreened. All electrons are taken to have one mean free path λ, which isn't calculated. Correlations that make electrons heavier are left out.", "These are the figures of the magnetic order that is given, and can change much with that order."], "caution": "The crystal's structure or ground state is in some doubt; see the notes after the results.", "values": {"plasma_frequency_eV": 4.66, "rms_fermi_velocity_1e5_m_per_s": 5.14, "resistivity_times_mean_free_path_1e-16_ohm_m2": 12.5, "lowest_plasma_frequency_eV": 1.72, "highest_plasma_frequency_eV": 5.57, "resistivity_times_mean_free_path_along_best_axis_1e-16_ohm_m2": 8.79, "resistivity_times_mean_free_path_along_worst_axis_1e-16_ohm_m2": 80.2}, "structure": {"origin_choice": 2, "cell": {"a": 3.774, "c": 7.87}, "sites": [["La", "2c", 0.25, 0.25, 0.3297], ["Ru", "2a", 0.75, 0.25, 0], ["B", "2c", 0.25, 0.25, 0.8407], ["N", "2c", 0.25, 0.25, 0.6534]], "relaxed_in": "r²SCAN", "starting_structure": "a calculated one, made by putting other elements into a structure from the Materials Project or the Crystallography Open Database and relaxing it with the learned potential PET-OMat"}, "ground_state": {"method": "r²SCAN", "program": "dft", "energy_above_hull_meV_per_atom": 15, "magnetic_order": "antiferromagnetic", "kind_of_order_is_decided_in_this_method": false}, "notes_on_the_results": {"notes": ["The plasma frequency is 5.57 eV in the ab plane and 1.72 along c, with a root mean square of 4.66. On their own k-mesh, these sums have 0.44 states per eV and atom at the Fermi level.", "The resistivity times λ is 8.79 × 10⁻¹⁶ Ω m² in the ab plane and 80.2 along c, with a harmonic mean of 12.5.", "The remaining notes are on the crystal's structure and ground state.", "The magnetic order is undecided, since the lowest states are too close to rank with confidence. Only some starts reach its moments, and DFT often gives such a metal moments that the real one lacks, so this one's may not be real."]}, "run_times": {"this_property": ["r²SCAN single point with band energies, 12 runs (16 atoms, 392 k-points, spin-polarised): from 22 s (bands at 45 k-points) to 67 s (bands at 320 k-points) on 16 vCPUs (AMD EPYC), summing to 9.4 min.", "BoltzTraP2, band interpolation and Boltzmann transport, 5 runs (16 atoms): from 6 s (24 bands, 45 irreducible k-points) to 22 s (24 bands, 1,539 irreducible k-points) on 4 vCPUs (AMD EPYC), summing to 50 s.", "Together these used 2.6 vCPU-hours."]}}